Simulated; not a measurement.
{"formula": "CoPt4", "space_group": "R-3m", "property": "plasma frequency and Fermi velocity", "method": {"name": "r²SCAN", "program": "The DFT code and BoltzTraP2 26.3.1", "known_error": "In our tests on 28 metals, its plasma frequencies missed the measured ones by 13% in the median and were mostly too high, most of all in the magnets Fe and FeSn, at 1.7 and 2.6 times the measured."}, "notes": ["BoltzTraP2 interpolated the bands from 420 irreducible k-points. The sums over the Fermi surface are at 300 K, without spin–orbit coupling. The plasma frequency is Drude's, unscreened. All electrons are taken to have one mean free path λ, which isn't calculated. Correlations that make electrons heavier are left out.", "These are the figures of the magnetic order that is given, and can change much with that order.", "The remaining notes are on the crystal's structure and ground state.", "r²SCAN puts the magnetic metals Cr, Fe and Co too low in energy beside many of their compounds, so one that has been made can seem unstable, most of all where that element is among its competing phases.", "r²SCAN can give a metal moments that are too large, or that the real one lacks, and can choose the wrong order."], "caution": "The crystal's structure or ground state is in some doubt; see the notes after the results.", "values": {"plasma_frequency_eV": 6.71, "rms_fermi_velocity_1e5_m_per_s": 4.66, "resistivity_times_mean_free_path_1e-16_ohm_m2": 5.98, "lowest_plasma_frequency_eV": 3.4, "highest_plasma_frequency_eV": 7.86, "resistivity_times_mean_free_path_along_best_axis_1e-16_ohm_m2": 4.46, "resistivity_times_mean_free_path_along_worst_axis_1e-16_ohm_m2": 19.0}, "structure": {"cell": {"a": 2.734, "c": 33.827}, "sites": [["Co", "3a", 0, 0, 0], ["Pt", "6c", 0, 0, 0.2015], ["Pt", "6c", 0, 0, 0.3945]], "relaxed_in": "r²SCAN", "starting_structure": "a calculated one from the Alexandria database"}, "ground_state": {"method": "r²SCAN", "program": "dft", "energy_above_hull_meV_per_atom": 54, "magnetic_order": "antiferromagnetic", "kind_of_order_is_decided_in_this_method": false}, "notes_on_the_results": {"notes": ["The plasma frequency is 7.86 eV in the ab plane and 3.40 along c, with a root mean square of 6.71. On their own k-mesh, these sums have 1.16 states per eV and atom at the Fermi level.", "The resistivity times λ is 4.46 × 10⁻¹⁶ Ω m² in the ab plane and 19.0 along c, with a harmonic mean of 5.98.", "The remaining notes are on the crystal's structure and ground state.", "Another structure of this formula, one from Alexandria in space group I4/mmm, lies 21 meV per atom below the crystal.", "The magnetic order is undecided, since the lowest states are too close to rank with confidence."]}, "run_times": {"this_property": ["r²SCAN single point with band energies, 6 runs (10 atoms, 784 k-points, spin-polarised): from 15 s (bands at 65 k-points) to 36 s (bands at 320 k-points) on 16 vCPUs (AMD EPYC), summing to 2.7 min.", "BoltzTraP2, band interpolation and Boltzmann transport, 3 runs (10 atoms, 40 bands): from 29 s (420 irreducible k-points) to 33 s (65 irreducible k-points) on 4 vCPUs (Intel Xeon), summing to 92 s.", "Together these used 49 vCPU-minutes."]}}